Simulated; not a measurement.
{"series": "Ions by the loss of all but Ph from the benzenes PhX, in the gas", "what_changes": "the group X", "about": "These values are gathered from the members' own records, and the series may have further members that aren't given here. A pair of members is compared in the methods that have both. The methods disagree on it if two put it in opposite orders, each by more than any stated margin, and it's otherwise too close to tell if one is within that margin. Signs are counted likewise. A percentage is null where the mean size is within the margin. Agreement between methods doesn't show that they're right.", "quantities": [{"quantity": "the threshold at 0 K of dissociative attachment, with the electron on what is lost, in eV", "methods_and_checks": ["A threshold is the least energy that an electron has to bring for the parts at rest, with no barrier or resonance calculated, and a negative one means that the step gives out energy. Single points in PySCF, in a triple-zeta basis with diffuse functions (quadruple zeta for CCSD(T)), on ωB97X-D3(BJ) structures, with a shared spin–orbit shift and, unless the value is vertical, zero-point energy. A member may never have been made. Each ion has the lowest form that any start reached. Other isomers weren't searched for, and may lie lower. Thresholds of attachment aren't checked against measurements."], "members": [{"member": "e⁻ + C6H6 → Ph + H⁻", "ωB97M-V": 4.07, "PBE0-D3(BJ)": 4.07, "r²SCAN-D4": 3.88, "B2GP-PLYP-D3(BJ)": 4.27, "CCSD(T)": 4.08}, {"member": "e⁻ + toluene → Ph + CH3⁻", "ωB97M-V": 4.37, "PBE0-D3(BJ)": 4.37, "r²SCAN-D4": 4.14, "B2GP-PLYP-D3(BJ)": 4.4, "CCSD(T)": 4.33}, {"member": "e⁻ + PhEt → Ph + C2H5⁻", "ωB97M-V": 4.59, "PBE0-D3(BJ)": 4.59, "r²SCAN-D4": 4.36, "B2GP-PLYP-D3(BJ)": 4.64, "CCSD(T)": 4.57}, {"member": "e⁻ + styrene → Ph + C2H3⁻", "ωB97M-V": 4.24, "PBE0-D3(BJ)": 4.33, "r²SCAN-D4": 4.13, "B2GP-PLYP-D3(BJ)": 4.36, "CCSD(T)": 4.27}, {"member": "e⁻ + PhCF3 → Ph + CF3⁻", "ωB97M-V": 2.97, "PBE0-D3(BJ)": 3.04, "r²SCAN-D4": 2.85, "B2GP-PLYP-D3(BJ)": 3.02, "CCSD(T)": 2.99}, {"member": "e⁻ + PhCN → Ph + CN⁻", "ωB97M-V": 1.84, "PBE0-D3(BJ)": 2.0, "r²SCAN-D4": 1.81, "B2GP-PLYP-D3(BJ)": 1.97, "CCSD(T)": 1.88}, {"member": "e⁻ + PhCHO → Ph + HCO⁻", "ωB97M-V": 3.87, "PBE0-D3(BJ)": 3.95, "r²SCAN-D4": 3.77, "B2GP-PLYP-D3(BJ)": 4.0, "CCSD(T)": 3.91}, {"member": "e⁻ + PhCOOH → Ph + HOCO⁻", "ωB97M-V": 3.15, "PBE0-D3(BJ)": 3.26, "r²SCAN-D4": 3.08, "B2GP-PLYP-D3(BJ)": 3.23, "CCSD(T)": 3.14}, {"member": "e⁻ + aniline → Ph + NH2⁻", "ωB97M-V": 3.81, "PBE0-D3(BJ)": 3.86, "r²SCAN-D4": 3.64, "B2GP-PLYP-D3(BJ)": 3.76, "CCSD(T)": 3.68}, {"member": "e⁻ + PhNHMe → Ph + NHMe⁻", "ωB97M-V": 3.91, "PBE0-D3(BJ)": 3.94, "r²SCAN-D4": 3.72, "B2GP-PLYP-D3(BJ)": 3.91, "CCSD(T)": 3.83}, {"member": "e⁻ + PhNMe2 → Ph + NMe2⁻", "ωB97M-V": 3.54, "PBE0-D3(BJ)": 3.51, "r²SCAN-D4": 3.25, "B2GP-PLYP-D3(BJ)": 3.53, "CCSD(T)": 3.5}, {"member": "e⁻ + PhNO2 → Ph + NO2⁻", "ωB97M-V": 0.9, "PBE0-D3(BJ)": 1.01, "r²SCAN-D4": 0.93, "B2GP-PLYP-D3(BJ)": 0.94, "CCSD(T)": 0.89}, {"member": "e⁻ + phenol → Ph + OH⁻", "ωB97M-V": 3.08, "PBE0-D3(BJ)": 3.1, "r²SCAN-D4": 2.92, "B2GP-PLYP-D3(BJ)": 2.97, "CCSD(T)": 2.95}, {"member": "e⁻ + PhOMe → Ph + OCH3⁻", "ωB97M-V": 2.84, "PBE0-D3(BJ)": 2.78, "r²SCAN-D4": 2.6, "B2GP-PLYP-D3(BJ)": 2.79, "CCSD(T)": 2.79}, {"member": "e⁻ + PhSH → Ph + SH⁻", "ωB97M-V": 1.48, "PBE0-D3(BJ)": 1.49, "r²SCAN-D4": 1.32, "B2GP-PLYP-D3(BJ)": 1.52, "CCSD(T)": 1.46}, {"member": "e⁻ + C6H5F → Ph + F⁻", "ωB97M-V": 2.18, "PBE0-D3(BJ)": 2.15, "r²SCAN-D4": 2.03, "B2GP-PLYP-D3(BJ)": 2.05, "CCSD(T)": 2.06}, {"member": "e⁻ + C6H5Cl → Ph + Cl⁻", "ωB97M-V": 0.62, "PBE0-D3(BJ)": 0.62, "r²SCAN-D4": 0.45, "B2GP-PLYP-D3(BJ)": 0.62, "CCSD(T)": 0.59}, {"member": "e⁻ + C6H5Br → Ph + Br⁻", "ωB97M-V": 0.24, "PBE0-D3(BJ)": 0.22, "r²SCAN-D4": 0.05, "B2GP-PLYP-D3(BJ)": 0.26, "CCSD(T)": 0.21}, {"member": "e⁻ + C6H5I → Ph + I⁻", "ωB97M-V": -0.1, "PBE0-D3(BJ)": -0.11, "r²SCAN-D4": -0.29, "B2GP-PLYP-D3(BJ)": -0.01, "CCSD(T)": -0.1}], "agreement": {"margin": 0.05, "all methods": {"on_each_member's_sign": {"agree": 17, "disagree": 0, "too_close_to_tell": 2}, "on_each_pair's_order": {"agree": 168, "disagree": 0, "too_close_to_tell": 3}}, "PBE0-D3(BJ) against ωB97M-V": {"on_each_member's_sign": {"agree": 19, "disagree": 0}, "on_each_pair's_order": {"agree": 169, "disagree": 0, "too_close_to_tell": 2}, "mean_difference": 0.0305, "mean_absolute_difference_as_percent_of_the_mean_size": 1.7, "mean_absolute_difference_in_changes_between_members_as_percent_of_their_mean_size": 3.9}, "r²SCAN-D4 against ωB97M-V": {"on_each_member's_sign": {"agree": 18, "disagree": 0, "too_close_to_tell": 1}, "on_each_pair's_order": {"agree": 169, "disagree": 0, "too_close_to_tell": 2}, "mean_difference": -0.156, "mean_absolute_difference_as_percent_of_the_mean_size": 5.8, "mean_absolute_difference_in_changes_between_members_as_percent_of_their_mean_size": 5.0}, "B2GP-PLYP-D3(BJ) against ωB97M-V": {"on_each_member's_sign": {"agree": 18, "disagree": 0, "too_close_to_tell": 1}, "on_each_pair's_order": {"agree": 168, "disagree": 0, "too_close_to_tell": 3}, "mean_difference": 0.0332, "mean_absolute_difference_as_percent_of_the_mean_size": 2.6, "mean_absolute_difference_in_changes_between_members_as_percent_of_their_mean_size": 5.6}, "CCSD(T) against ωB97M-V": {"on_each_member's_sign": {"agree": 19, "disagree": 0}, "on_each_pair's_order": {"agree": 169, "disagree": 0, "too_close_to_tell": 2}, "mean_difference": -0.03, "mean_absolute_difference_as_percent_of_the_mean_size": 1.6, "mean_absolute_difference_in_changes_between_members_as_percent_of_their_mean_size": 3.5}}}, {"quantity": "the threshold at 0 K of dissociative ionisation, in eV", "methods_and_checks": ["A threshold is the least energy that an electron has to bring for the parts at rest, with no barrier or resonance calculated, and a negative one means that the step gives out energy. Single points in PySCF, in a triple-zeta basis with diffuse functions (quadruple zeta for CCSD(T)), on ωB97X-D3(BJ) structures, with a shared spin–orbit shift and, unless the value is vertical, zero-point energy. A member may never have been made. Each ion has the lowest form that any start reached. Other isomers weren't searched for, and may lie lower. The check that follows covers only the members that are marked as within it. On 16 measured thresholds of dissociative ionisation (of halomethanes, three hydrides and three carbonyls), ωB97M-V is off by a mean of 0.25 eV (2.1%), which passes the limit of 3% that was set beforehand, as do its trends."], "members": [{"member": "e⁻ + C6H6 → Ph⁺ + H + 2 e⁻", "note": "It's within the check.", "ωB97M-V": 12.91, "PBE0-D3(BJ)": 12.9, "r²SCAN-D4": 12.8, "B2GP-PLYP-D3(BJ)": 12.94, "CCSD(T)": 13.03}, {"member": "e⁻ + toluene → Ph⁺ + CH3 + 2 e⁻", "note": "It's within the check.", "ωB97M-V": 12.5, "PBE0-D3(BJ)": 12.55, "r²SCAN-D4": 12.25, "B2GP-PLYP-D3(BJ)": 12.51, "CCSD(T)": 12.62}, {"member": "e⁻ + PhEt → Ph⁺ + C2H5 + 2 e⁻", "note": "It's within the check.", "ωB97M-V": 12.42, "PBE0-D3(BJ)": 12.45, "r²SCAN-D4": 12.16, "B2GP-PLYP-D3(BJ)": 12.46, "CCSD(T)": 12.59}, {"member": "e⁻ + styrene → Ph⁺ + C2H3 + 2 e⁻", "note": "It's within the check.", "ωB97M-V": 13.02, "PBE0-D3(BJ)": 13.1, "r²SCAN-D4": 12.83, "B2GP-PLYP-D3(BJ)": 13.12, "CCSD(T)": 13.17}, {"member": "e⁻ + PhCF3 → Ph⁺ + CF3 + 2 e⁻", "note": "It's within the check.", "ωB97M-V": 12.88, "PBE0-D3(BJ)": 12.78, "r²SCAN-D4": 12.59, "B2GP-PLYP-D3(BJ)": 12.84, "CCSD(T)": 12.99}, {"member": "e⁻ + PhCN → Ph⁺ + CN + 2 e⁻", "note": "It's within the check.", "ωB97M-V": 14.1, "PBE0-D3(BJ)": 14.14, "r²SCAN-D4": 13.83, "B2GP-PLYP-D3(BJ)": 14.13, "CCSD(T)": 13.97}, {"member": "e⁻ + PhCHO → Ph⁺ + HCO + 2 e⁻", "note": "It's within the check.", "ωB97M-V": 12.3, "PBE0-D3(BJ)": 12.43, "r²SCAN-D4": 12.23, "B2GP-PLYP-D3(BJ)": 12.36, "CCSD(T)": 12.45}, {"member": "e⁻ + PhCOOH → Ph⁺ + HOCO + 2 e⁻", "note": "It's within the check.", "ωB97M-V": 12.75, "PBE0-D3(BJ)": 12.79, "r²SCAN-D4": 12.59, "B2GP-PLYP-D3(BJ)": 12.78, "CCSD(T)": 12.88}, {"member": "e⁻ + aniline → Ph⁺ + NH2 + 2 e⁻", "note": "It's within the check.", "ωB97M-V": 12.56, "PBE0-D3(BJ)": 12.65, "r²SCAN-D4": 12.41, "B2GP-PLYP-D3(BJ)": 12.57, "CCSD(T)": 12.63}, {"member": "e⁻ + PhNHMe → Ph⁺ + NHMe + 2 e⁻", "note": "It's within the check.", "ωB97M-V": 12.38, "PBE0-D3(BJ)": 12.46, "r²SCAN-D4": 12.21, "B2GP-PLYP-D3(BJ)": 12.43, "CCSD(T)": 12.5}, {"member": "e⁻ + PhNMe2 → Ph⁺ + NMe2 + 2 e⁻", "note": "It's within the check.", "ωB97M-V": 12.09, "PBE0-D3(BJ)": 12.16, "r²SCAN-D4": 11.89, "B2GP-PLYP-D3(BJ)": 12.16, "CCSD(T)": 12.24}, {"member": "e⁻ + PhNO2 → Ph⁺ + NO2 + 2 e⁻", "note": "It's within the check.", "ωB97M-V": 11.25, "PBE0-D3(BJ)": 11.28, "r²SCAN-D4": 11.09, "B2GP-PLYP-D3(BJ)": 11.23, "CCSD(T)": 11.38}, {"member": "e⁻ + phenol → Ph⁺ + OH + 2 e⁻", "note": "It's within the check.", "ωB97M-V": 12.86, "PBE0-D3(BJ)": 12.93, "r²SCAN-D4": 12.77, "B2GP-PLYP-D3(BJ)": 12.87, "CCSD(T)": 12.96}, {"member": "e⁻ + PhOMe → Ph⁺ + OCH3 + 2 e⁻", "note": "It's within the check.", "ωB97M-V": 12.38, "PBE0-D3(BJ)": 12.4, "r²SCAN-D4": 12.22, "B2GP-PLYP-D3(BJ)": 12.46, "CCSD(T)": 12.57}, {"member": "e⁻ + PhSH → Ph⁺ + SH + 2 e⁻", "ωB97M-V": 11.82, "PBE0-D3(BJ)": 11.93, "r²SCAN-D4": 11.77, "B2GP-PLYP-D3(BJ)": 11.87, "CCSD(T)": 11.94}, {"member": "e⁻ + C6H5F → Ph⁺ + F + 2 e⁻", "note": "It's within the check.", "ωB97M-V": 13.6, "PBE0-D3(BJ)": 13.62, "r²SCAN-D4": 13.55, "B2GP-PLYP-D3(BJ)": 13.57, "CCSD(T)": 13.64}, {"member": "e⁻ + C6H5Cl → Ph⁺ + Cl + 2 e⁻", "note": "It's within the check.", "ωB97M-V": 12.29, "PBE0-D3(BJ)": 12.39, "r²SCAN-D4": 12.26, "B2GP-PLYP-D3(BJ)": 12.29, "CCSD(T)": 12.35}, {"member": "e⁻ + C6H5Br → Ph⁺ + Br + 2 e⁻", "note": "It's within the check.", "ωB97M-V": 11.55, "PBE0-D3(BJ)": 11.73, "r²SCAN-D4": 11.62, "B2GP-PLYP-D3(BJ)": 11.66, "CCSD(T)": 11.71}, {"member": "e⁻ + C6H5I → Ph⁺ + I + 2 e⁻", "note": "It's within the check.", "ωB97M-V": 10.9, "PBE0-D3(BJ)": 11.1, "r²SCAN-D4": 10.95, "B2GP-PLYP-D3(BJ)": 11.06, "CCSD(T)": 11.08}], "agreement": {"margin": 0.05, "all methods": {"on_each_member's_sign": {"agree": 19, "disagree": 0}, "on_each_pair's_order": {"agree": 149, "disagree": 3, "too_close_to_tell": 19}}, "PBE0-D3(BJ) against ωB97M-V": {"on_each_member's_sign": {"agree": 19, "disagree": 0}, "on_each_pair's_order": {"agree": 159, "disagree": 0, "too_close_to_tell": 12}, "mean_difference": 0.0647, "mean_absolute_difference_as_percent_of_the_mean_size": 0.6, "mean_absolute_difference_in_changes_between_members_as_percent_of_their_mean_size": 8.7}, "r²SCAN-D4 against ωB97M-V": {"on_each_member's_sign": {"agree": 19, "disagree": 0}, "on_each_pair's_order": {"agree": 152, "disagree": 2, "too_close_to_tell": 17}, "mean_difference": -0.134, "mean_absolute_difference_as_percent_of_the_mean_size": 1.2, "mean_absolute_difference_in_changes_between_members_as_percent_of_their_mean_size": 14.1}, "B2GP-PLYP-D3(BJ) against ωB97M-V": {"on_each_member's_sign": {"agree": 19, "disagree": 0}, "on_each_pair's_order": {"agree": 162, "disagree": 0, "too_close_to_tell": 9}, "mean_difference": 0.0395, "mean_absolute_difference_as_percent_of_the_mean_size": 0.4, "mean_absolute_difference_in_changes_between_members_as_percent_of_their_mean_size": 6.8}, "CCSD(T) against ωB97M-V": {"on_each_member's_sign": {"agree": 19, "disagree": 0}, "on_each_pair's_order": {"agree": 159, "disagree": 0, "too_close_to_tell": 12}, "mean_difference": 0.113, "mean_absolute_difference_as_percent_of_the_mean_size": 1.0, "mean_absolute_difference_in_changes_between_members_as_percent_of_their_mean_size": 8.1}}}, {"quantity": "the threshold at 0 K of dissociative attachment, with the electron on what remains, in eV", "methods_and_checks": ["A threshold is the least energy that an electron has to bring for the parts at rest, with no barrier or resonance calculated, and a negative one means that the step gives out energy. Single points in PySCF, in a triple-zeta basis with diffuse functions (quadruple zeta for CCSD(T)), on ωB97X-D3(BJ) structures, with a shared spin–orbit shift and, unless the value is vertical, zero-point energy. A member may never have been made. Each ion has the lowest form that any start reached. Other isomers weren't searched for, and may lie lower. Thresholds of attachment aren't checked against measurements."], "members": [{"member": "e⁻ + C6H6 → Ph⁻ + H", "ωB97M-V": 3.71, "PBE0-D3(BJ)": 3.74, "r²SCAN-D4": 3.71, "B2GP-PLYP-D3(BJ)": 3.71, "CCSD(T)": 3.68}, {"member": "e⁻ + toluene → Ph⁻ + CH3", "ωB97M-V": 3.3, "PBE0-D3(BJ)": 3.38, "r²SCAN-D4": 3.16, "B2GP-PLYP-D3(BJ)": 3.29, "CCSD(T)": 3.26}, {"member": "e⁻ + PhEt → Ph⁻ + C2H5", "ωB97M-V": 3.22, "PBE0-D3(BJ)": 3.28, "r²SCAN-D4": 3.07, "B2GP-PLYP-D3(BJ)": 3.24, "CCSD(T)": 3.23}, {"member": "e⁻ + styrene → Ph⁻ + C2H3", "ωB97M-V": 3.82, "PBE0-D3(BJ)": 3.94, "r²SCAN-D4": 3.74, "B2GP-PLYP-D3(BJ)": 3.9, "CCSD(T)": 3.82}, {"member": "e⁻ + PhCF3 → Ph⁻ + CF3", "ωB97M-V": 3.68, "PBE0-D3(BJ)": 3.62, "r²SCAN-D4": 3.5, "B2GP-PLYP-D3(BJ)": 3.61, "CCSD(T)": 3.64}, {"member": "e⁻ + PhCN → Ph⁻ + CN", "ωB97M-V": 4.9, "PBE0-D3(BJ)": 4.97, "r²SCAN-D4": 4.74, "B2GP-PLYP-D3(BJ)": 4.91, "CCSD(T)": 4.62}, {"member": "e⁻ + PhCHO → Ph⁻ + HCO", "ωB97M-V": 3.1, "PBE0-D3(BJ)": 3.26, "r²SCAN-D4": 3.13, "B2GP-PLYP-D3(BJ)": 3.14, "CCSD(T)": 3.1}, {"member": "e⁻ + PhCOOH → Ph⁻ + HOCO", "ωB97M-V": 3.55, "PBE0-D3(BJ)": 3.63, "r²SCAN-D4": 3.5, "B2GP-PLYP-D3(BJ)": 3.56, "CCSD(T)": 3.53}, {"member": "e⁻ + aniline → Ph⁻ + NH2", "ωB97M-V": 3.36, "PBE0-D3(BJ)": 3.48, "r²SCAN-D4": 3.31, "B2GP-PLYP-D3(BJ)": 3.35, "CCSD(T)": 3.28}, {"member": "e⁻ + PhNHMe → Ph⁻ + NHMe", "ωB97M-V": 3.18, "PBE0-D3(BJ)": 3.29, "r²SCAN-D4": 3.12, "B2GP-PLYP-D3(BJ)": 3.21, "CCSD(T)": 3.15}, {"member": "e⁻ + PhNMe2 → Ph⁻ + NMe2", "ωB97M-V": 2.88, "PBE0-D3(BJ)": 2.99, "r²SCAN-D4": 2.8, "B2GP-PLYP-D3(BJ)": 2.93, "CCSD(T)": 2.89}, {"member": "e⁻ + PhNO2 → Ph⁻ + NO2", "ωB97M-V": 2.04, "PBE0-D3(BJ)": 2.12, "r²SCAN-D4": 2.0, "B2GP-PLYP-D3(BJ)": 2.01, "CCSD(T)": 2.03}, {"member": "e⁻ + phenol → Ph⁻ + OH", "ωB97M-V": 3.66, "PBE0-D3(BJ)": 3.76, "r²SCAN-D4": 3.68, "B2GP-PLYP-D3(BJ)": 3.65, "CCSD(T)": 3.61}, {"member": "e⁻ + PhOMe → Ph⁻ + OCH3", "ωB97M-V": 3.17, "PBE0-D3(BJ)": 3.24, "r²SCAN-D4": 3.13, "B2GP-PLYP-D3(BJ)": 3.23, "CCSD(T)": 3.21}, {"member": "e⁻ + PhSH → Ph⁻ + SH", "ωB97M-V": 2.62, "PBE0-D3(BJ)": 2.77, "r²SCAN-D4": 2.67, "B2GP-PLYP-D3(BJ)": 2.64, "CCSD(T)": 2.59}, {"member": "e⁻ + C6H5F → Ph⁻ + F", "ωB97M-V": 4.39, "PBE0-D3(BJ)": 4.45, "r²SCAN-D4": 4.46, "B2GP-PLYP-D3(BJ)": 4.34, "CCSD(T)": 4.29}, {"member": "e⁻ + C6H5Cl → Ph⁻ + Cl", "ωB97M-V": 3.09, "PBE0-D3(BJ)": 3.23, "r²SCAN-D4": 3.16, "B2GP-PLYP-D3(BJ)": 3.07, "CCSD(T)": 3.0}, {"member": "e⁻ + C6H5Br → Ph⁻ + Br", "ωB97M-V": 2.35, "PBE0-D3(BJ)": 2.57, "r²SCAN-D4": 2.52, "B2GP-PLYP-D3(BJ)": 2.44, "CCSD(T)": 2.36}, {"member": "e⁻ + C6H5I → Ph⁻ + I", "ωB97M-V": 1.7, "PBE0-D3(BJ)": 1.94, "r²SCAN-D4": 1.86, "B2GP-PLYP-D3(BJ)": 1.84, "CCSD(T)": 1.72}], "agreement": {"margin": 0.05, "all methods": {"on_each_member's_sign": {"agree": 19, "disagree": 0}, "on_each_pair's_order": {"agree": 149, "disagree": 2, "too_close_to_tell": 20}}, "PBE0-D3(BJ) against ωB97M-V": {"on_each_member's_sign": {"agree": 19, "disagree": 0}, "on_each_pair's_order": {"agree": 158, "disagree": 0, "too_close_to_tell": 13}, "mean_difference": 0.102, "mean_absolute_difference_as_percent_of_the_mean_size": 3.3, "mean_absolute_difference_in_changes_between_members_as_percent_of_their_mean_size": 8.6}, "r²SCAN-D4 against ωB97M-V": {"on_each_member's_sign": {"agree": 19, "disagree": 0}, "on_each_pair's_order": {"agree": 152, "disagree": 2, "too_close_to_tell": 17}, "mean_difference": -0.0242, "mean_absolute_difference_as_percent_of_the_mean_size": 2.6, "mean_absolute_difference_in_changes_between_members_as_percent_of_their_mean_size": 13.7}, "B2GP-PLYP-D3(BJ) against ωB97M-V": {"on_each_member's_sign": {"agree": 19, "disagree": 0}, "on_each_pair's_order": {"agree": 162, "disagree": 0, "too_close_to_tell": 9}, "mean_difference": 0.0184, "mean_absolute_difference_as_percent_of_the_mean_size": 1.2, "mean_absolute_difference_in_changes_between_members_as_percent_of_their_mean_size": 6.8}, "CCSD(T) against ωB97M-V": {"on_each_member's_sign": {"agree": 19, "disagree": 0}, "on_each_pair's_order": {"agree": 159, "disagree": 0, "too_close_to_tell": 12}, "mean_difference": -0.0374, "mean_absolute_difference_as_percent_of_the_mean_size": 1.4, "mean_absolute_difference_in_changes_between_members_as_percent_of_their_mean_size": 7.9}}}]}